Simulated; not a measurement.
{"formula": "CaNiRuAs2", "space_group": "I-4m2", "property": "plasma frequency and Fermi velocity", "method": {"name": "r²SCAN", "program": "The DFT code and BoltzTraP2 26.3.1", "known_error": "In our tests on 28 metals, its plasma frequencies missed the measured ones by 13% in the median and were mostly too high, most of all in the magnets Fe and FeSn, at 1.7 and 2.6 times the measured."}, "notes": ["BoltzTraP2 interpolated the bands from 210 irreducible k-points. The sums over the Fermi surface are at 300 K, without spin–orbit coupling. The plasma frequency is Drude's, unscreened. All electrons are taken to have one mean free path λ, which isn't calculated. Correlations that make electrons heavier are left out.", "These are the figures of the magnetic order that is given, and can change much with that order."], "caution": "The crystal's structure or ground state is in some doubt; see the notes after the results.", "structure": {"cell": {"a": 3.924, "c": 11.61}, "sites": [["Ca", "2a", 0, 0, 0], ["Ni", "2c", 0, 0.5, 0.25], ["Ru", "2d", 0, 0.5, 0.75], ["As", "4e", 0, 0, 0.3675]], "relaxed_in": "r²SCAN", "starting_structure": "a calculated one from the Alexandria database"}, "values": {"plasma_frequency_eV": 3.47, "rms_fermi_velocity_1e5_m_per_s": 3.86, "resistivity_times_mean_free_path_1e-16_ohm_m2": 17.5, "lowest_plasma_frequency_eV": 3.02, "highest_plasma_frequency_eV": 3.68, "resistivity_times_mean_free_path_along_best_axis_1e-16_ohm_m2": 15.4, "resistivity_times_mean_free_path_along_worst_axis_1e-16_ohm_m2": 24.1, "spin_polarisation_of_current_percent": -12}, "ground_state": {"method": "r²SCAN", "program": "dft", "energy_above_hull_meV_per_atom": 70, "magnetic_order": "ferromagnetic", "kind_of_order_is_decided_in_this_method": false}, "notes_on_the_results": {"notes": ["The plasma frequency is 3.68 eV in the ab plane and 3.02 along c, with a root mean square of 3.47.", "The resistivity times λ is 15.4 × 10⁻¹⁶ Ω m² in the ab plane and 24.1 along c, with a harmonic mean of 17.5.", "The mean plasma frequency is 2.30 eV for the majority spin and 2.60 eV for the minority spin, which add in squares. In these sums the two spins have 0.37 and 0.18 states per eV and atom, with root-mean-square velocities of 3.13 and 5.04 × 10⁵ m/s. With one relaxation time, the current's spin polarisation is 12%, in favour of the minority spin.", "The remaining notes are on the crystal's structure and ground state.", "The magnetic order is undecided, since the lowest states are too close to rank with confidence. DFT often gives a metal weak moments that the real one lacks, so this one's may not be real."]}, "run_times": {"this_property": ["r²SCAN single point with band energies (5 atoms, 972 k-points, bands at 87 k-points, spin-polarised): 52 s on 4 vCPUs (Intel Xeon).", "r²SCAN single point with band energies, 2 runs (5 atoms, 972 k-points, spin-polarised): 29 s (bands at 210 k-points) and 33 s (bands at 320 k-points) on 16 vCPUs (Intel Xeon).", "BoltzTraP2, band interpolation and Boltzmann transport, 2 runs (5 atoms, 9 bands): 7 s (210 irreducible k-points) and 8 s (87 irreducible k-points) on 4 vCPUs (AMD EPYC).", "Together these used 21 vCPU-minutes."]}}